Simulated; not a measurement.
{"formula": "Sr2Ag3Sn4Ge", "space_group": "P-4m2", "property": "optical response and colour of a metal", "method": {"name": "r²SCAN", "program": "dft", "known_error": "In our tests on 21 metals, its reflectance near 633 nm missed the measured one by 4 percentage points in the median, but by 19 to 28 in copper, TiN and AuAl₂, and in an earlier test by 38 in VN."}, "notes": ["The spectrum is that of independent particles, without local fields or spin–orbit coupling. The free electrons' damping isn't calculated, but taken as 0.1 eV. The transitions between bands are smeared by 0.1 eV, and their lifetimes, which would smooth peaks and dips, are left out.", "A reflectance is a flat surface's at normal incidence, and the colour is that of its mirror reflection in daylight. They and ε are means over polarisations. The film is free-standing and has that mean ε, and the sunlight is AM1.5G. The sphere is far smaller than the wavelength, and a value for a range is a mean over photon energy. The dip is the lowest clear local minimum from 390 to 750 nm, and its place is only rough.", "r²SCAN puts the filled d bands of Ag too high, so any transitions from them begin too low, in a true metal by some tenths of an eV.", "The lowest plasmon is taken as the first energy at which ε₁ rises through zero with an ε₂ under 2, or under 5 if that zero is sharp. The strongest peak of energy loss can lie far higher. Over 8 eV ε₁ often grazes zero, so the plasmon can be many eV wide, and another zero could have counted. Its energy hasn't been tested against measurement."], "values": {"unscreened_plasma_energy_of_free_electrons_eV": 3.57, "least_unscreened_plasma_energy_over_polarisations_eV": 1.61, "polarisation_of_plasmon_and_onset": "across c", "lowest_plasmon_eV": 11.95, "interband_onset_eV": null, "reflectance_percent": {"450 nm": 52, "550 nm": 53, "633 nm": 52, "650 nm": 53}, "permittivity_at_633_nm": {"ε1": -0.14, "ε2": 15}, "dip_in_reflectance": {"wavelength_nm": 600, "reflectance_percent": 51}, "interband_ε2": {"0.5 eV": 87, "0.75 eV": 40, "1 eV": 23, "1.25 eV": 16, "1.5 eV": 14, "2 eV": 15, "3 eV": 13, "5 eV": 5.2}, "plasmonic_quality_−ε1/ε2_at_633_nm": 0.01, "colour_CIELAB": {"L*": 78, "a*": -1, "b*": 0, "C*": 1}, "sunlight_absorbed_by_an_opaque_piece_percent": 40, "daylight_through_a_10_nm_film_percent": 27, "width_of_hyperbolic_range_eV": 0.0, "absorption_of_a_small_sphere_in_water_um2_per_um3": {"400 to 700 nm": 17, "700 to 1350 nm": 6.0}, "mean_interband_ε2_from_800_to_2500_nm": 30}, "structure": {"cell": {"a": 4.681, "c": 11.756}, "sites": [["Sr", "2g", 0, 0.5, 0.247], ["Ag", "1a", 0, 0, 0], ["Ag", "2g", 0, 0.5, 0.6394], ["Sn", "1c", 0.5, 0.5, 0.5], ["Sn", "1d", 0, 0, 0.5], ["Sn", "2g", 0, 0.5, 0.8684], ["Ge", "1b", 0.5, 0.5, 0]], "relaxed_in": "r²SCAN", "starting_structure": "a calculated one from the Alexandria database"}, "ground_state": {"method": "r²SCAN", "program": "dft", "energy_above_hull_meV_per_atom": 49, "magnetic_order": "none"}, "notes_on_the_results": {"notes": ["The free electrons' plasma energy is 3.57 eV (4.2 across c and 1.6 along c). The plasmon is given for light polarised across c, where the crystal conducts best. With the transitions between bands, the lowest plasmon lies at 11.95 eV, where that polarisation's ε₁ rises through zero and ε₂, with the free electrons' part, is 0.52.", "For light polarised across c, the ε₂ of the transitions between bands is already over 1 at 0.3 eV, the lowest energy that is looked at, so no onset is given. A clear window, in which it stays under 1 just above the plasmon, is looked for only where the plasmon lies under 5 eV.", "At 633 nm, by axis, ε is −4.4 + 14i across c and 8.3 + 18i along c. Depending on the polarisation, it reflects 55% across c and 47% along c, a contrast of 8 points.", "The absorption of a small sphere of it in water has no strong, clear peak between 0.5 and 5 eV, but rises to 105 μm² per μm³ by 5 eV. The sphere's plasmon needs ε₁ near −3.5 and a small ε₂.", "From 1.01 eV to 3.15 eV, ε₁ is negative for one polarisation and positive for another, and that is the widest of several such stretches. But to count as hyperbolic it has to be larger in size than ε₂ in both, and no such range is 0.05 eV wide. Within that stretch it comes nearest at 1.44 eV, where ε is −15 + 15i across c and 12 + 14i along c."]}, "run_times": {"this_property": ["r²SCAN single point with independent-particle optics (10 atoms, 256 k-points, 128-point k-mesh for the optics, 156 bands, k·p interpolation between the k-points): 1.9 min on 4 vCPUs (AMD EPYC)."]}}